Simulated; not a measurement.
{"formula": "KZnAsSe3", "space_group": "P2_1/m", "property": "orbital make-up of the electronic states", "method": {"name": "r²SCAN+rVV10, with Löwdin's projections of the states", "program": "our DFT code", "known_error": "In our tests on 61 crystals, our DFT code and VASP agreed within 0.05 eV on a centre and 1 point on a share nine times in ten, but another choice of orbitals often changes a share by 10 to 60% of itself, and typically moves a centre by 0.1 eV, or by 0.3 for an early metal's d and 0.7 for a metal's p."}, "notes": ["Our DFT code projects the states on free atoms' orbitals, made orthogonal by Löwdin's method, and our own script averages over energy, so counts and shares are approximate.", "A shell's centre is the mean energy of the middle 80% of its filled states, over all its element's atoms, and its marks are the means around their 10% and 90% points. Its count includes its share of the bonds, so a formally empty shell has one too.", "In our tests against measurement (in arXiv:1505.05245 and arXiv:2007.11150), r²SCAN put the d states of Zn and Cd 1.6 to 3.2 eV too high.", "Energies are from the valence-band top, and states are counted down to −17 eV. A shell may have gaps between its marks, so its centre is a mean and needn't be a level. Weight in a distant band can pull a mark far out, and the centre too.", "The shares of the highest filled and the lowest empty state are means over any states that are degenerate with them. Those within 0.3 eV can differ, since a flatter band nearby can outweigh that state.", "The rest of the states lies in shells that aren't named, such as most elements' outer s, or in no orbital, as between the atoms. Most metals' empty p shells aren't projected on, so their neighbours' counts and shares take in part of that weight.", "These states are calculated without spin–orbit coupling, which would split Se 4p.", "The remaining notes are on the crystal's structure and ground state.", "The gap in r²SCAN+rVV10 is typically 20 to 30% too narrow, by our tests."], "structure": {"cell": {"a": 8.821, "b": 3.965, "c": 9.517, "beta": 107.24}, "sites": [["K", "2e", 0.2011, 0.25, 0.2447], ["Zn", "2e", 0.0895, 0.25, 0.6112], ["As", "2e", 0.6647, 0.25, 0.1166], ["Se", "2e", 0.1282, 0.25, 0.8776], ["Se", "2e", 0.5465, 0.25, 0.853], ["Se", "2e", 0.7953, 0.25, 0.4725]], "relaxed_in": "r²SCAN+rVV10", "starting_structure": "a calculated one from the Alexandria database"}, "values": {"filled_shells": {"K 3p": {"electrons_per_atom": 6.0, "centre_eV": -13.6, "lower_mark_eV": -13.8, "upper_mark_eV": -13.3}, "Zn 3d": {"electrons_per_atom": 10.0, "centre_eV": -6.39, "lower_mark_eV": -6.6, "upper_mark_eV": -6.0}, "As 4s": {"electrons_per_atom": 1.9, "centre_eV": -9.76, "lower_mark_eV": -14.1, "upper_mark_eV": -1.3}, "As 4p": {"electrons_per_atom": 2.7, "centre_eV": null, "lower_mark_eV": null, "upper_mark_eV": -2.0}, "Se 4p": {"electrons_per_atom": 4.8, "centre_eV": -2.12, "lower_mark_eV": -5.0, "upper_mark_eV": -0.5}}, "shares_within_0.3_eV_of_the_valence_band_top_percent": {"Se 4p": 82, "As 4s": 11, "As 4p": 3, "Zn 3d": 1, "the rest": 3}, "shares_within_0.3_eV_of_the_conduction_band_bottom_percent": {"As 4p": 57, "Se 4p": 25, "the rest": 18}, "shares_of_the_highest_filled_state_percent": {"Se 4p": 82, "As 4s": 12, "As 4p": 2, "Zn 3d": 1, "the rest": 3}, "shares_of_the_lowest_empty_state_percent": {"As 4p": 60, "Se 4p": 18, "the rest": 22}}, "ground_state": {"method": "r²SCAN+rVV10", "program": "our DFT code", "energy_above_hull_meV_per_atom": 43, "magnetic_order": "none"}, "notes_on_the_results": {"notes": ["Part of As 4p lies far down, among the s bands, which pull its lower mark down to −10.7 eV, and can pull its centre too, which comes out at −4.13 eV, so neither is given as a value.", "The highest energy at which K 3p holds most of the states is −13.43 eV, with no empty range between that and the next filled states."]}, "run_times": {"this_property": ["Our DFT code, r²SCAN+rVV10 single point with density of states (12 atoms, 63 k-points, 588-point k-mesh for the density of states): 63 s on 16 vCPUs (Intel Xeon)."]}}